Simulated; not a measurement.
{"formula": "YAu8In2", "space_group": "C2/m", "property": "optical response and colour of a metal", "method": {"name": "r²SCAN", "program": "dft", "known_error": "In our tests on 21 metals, its reflectance near 633 nm missed the measured one by 4 percentage points in the median, but by 19 to 28 in copper, TiN and AuAl₂, and in an earlier test by 38 in VN."}, "notes": ["The spectrum is that of independent particles, without local fields or spin–orbit coupling. The free electrons' damping isn't calculated, but taken as 0.1 eV. The transitions between bands are smeared by 0.1 eV, and their lifetimes, which would smooth peaks and dips, are left out.", "A reflectance is a flat surface's at normal incidence, and the colour is that of its mirror reflection in daylight. They and ε are means over polarisations. The film is free-standing and has that mean ε, and the sunlight is AM1.5G. The sphere is far smaller than the wavelength, and a value for a range is a mean over photon energy.", "r²SCAN puts the filled d bands of Au too high, so any transitions from them begin too low, in a true metal by some tenths of an eV.", "The lowest plasmon is taken as the first energy at which ε₁ rises through zero with an ε₂ under 2, or under 5 if that zero is sharp. The strongest peak of energy loss can lie far higher. Over 8 eV ε₁ often grazes zero, so the plasmon can be many eV wide, and another zero could have counted. Its energy hasn't been tested against measurement."], "values": {"unscreened_plasma_energy_of_free_electrons_eV": 4.9, "least_unscreened_plasma_energy_over_polarisations_eV": 4.36, "polarisation_of_plasmon_and_onset": "in the direction in which the crystal conducts best", "lowest_plasmon_eV": 10.96, "interband_onset_eV": null, "reflectance_percent": {"450 nm": 65, "550 nm": 73, "633 nm": 76, "650 nm": 76}, "permittivity_at_633_nm": {"ε1": -19, "ε2": 18}, "interband_ε2": {"0.5 eV": 120, "0.75 eV": 83, "1 eV": 57, "1.25 eV": 42, "1.5 eV": 34, "2 eV": 17, "3 eV": 7.7, "5 eV": 5.4}, "plasmonic_quality_−ε1/ε2_at_633_nm": 1.0, "colour_CIELAB": {"L*": 88, "a*": -1, "b*": 6, "C*": 6}, "sunlight_absorbed_by_an_opaque_piece_percent": 26, "daylight_through_a_10_nm_film_percent": 25, "width_of_hyperbolic_range_eV": 0.0, "absorption_of_a_small_sphere_in_water_um2_per_um3": {"400 to 700 nm": 19, "700 to 1350 nm": 2.8}, "mean_interband_ε2_from_800_to_2500_nm": 63}, "structure": {"cell": {"a": 15.255, "b": 4.214, "c": 6.747, "beta": 104.65}, "sites": [["Y", "2a", 0, 0, 0], ["Au", "4i", 0.098, 0, 0.4588], ["Au", "4i", 0.1795, 0, 0.9095], ["Au", "4i", 0.3617, 0, 0.8086], ["Au", "4i", 0.4593, 0, 0.2796], ["In", "4i", 0.2765, 0, 0.3397]], "relaxed_in": "r²SCAN", "starting_structure": "a calculated one from the Alexandria database"}, "ground_state": {"method": "r²SCAN", "program": "dft", "energy_above_hull_meV_per_atom": 57, "magnetic_order": "none"}, "notes_on_the_results": {"notes": ["The free electrons' plasma energy is 4.90 eV (5.2 at 45° from a, 5.1 along b and 4.4 at 31° from c). The plasmon is given for light polarised in the direction in which the crystal conducts best. With the transitions between bands, the lowest plasmon lies at 10.96 eV, where that polarisation's ε₁ rises through zero and ε₂, with the free electrons' part, is 1.9.", "For light polarised in the direction in which the crystal conducts best, the ε₂ of the transitions between bands is already over 1 at 0.3 eV, the lowest energy that is looked at, so no onset is given. A clear window, in which it stays under 1 just above the plasmon, is looked for only where the plasmon lies under 5 eV.", "At 633 nm, depending on the polarisation, the reflectance runs from 73 to 77%, a contrast of 4 points.", "The absorption of a small sphere of it in water has no strong, clear peak between 0.5 and 5 eV, but rises to 78 μm² per μm³ by 5 eV. The sphere's plasmon needs ε₁ near −3.5 and a small ε₂."]}, "run_times": {"this_property": ["r²SCAN single point with independent-particle optics (11 atoms, 336 k-points, 162 bands, k·p interpolation between the k-points): 1.7 min on 16 vCPUs (Intel Xeon)."]}}